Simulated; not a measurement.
{"formula": "TlAgHg2F8", "space_group": "Pmmm", "property": "relaxed structure and formation energy", "method": {"name": "r²SCAN", "program": "our DFT code", "known_error": "On oxides and halides in our tests, it missed measured formation enthalpies by 0.07 eV per atom and volumes by 1% on average. Its competing phases and elements may have used any of our builds. Put on one zero, their energies agreed within 0.13 meV per atom in nine of ten, but about one magnetic run in fifty ended in another state."}, "notes": ["A learned potential took the relaxation's first steps, and DFT finished it. No distortion of lower symmetry was looked for, except any that an order of spins or orbitals brings, so the crystal may be unstable against one.", "The values with spin–orbit coupling rest on a further run, with no atom moved. All the others leave it out. In our tests on six compounds, our DFT code and VASP differed by 0.01 eV per atom on average in the coupling's effect on the formation energy.", "The hull is built from a list of measured and predicted phases of these elements, in the same method. Most of those were relaxed by a learned potential and then loosely by DFT, which in a few left the potential's cell as it was.", "In our tests the cohesive energies of 22 transition metals missed by 0.4 eV per atom on average, and a compound carries its elements' errors in proportion.", "Without spin–orbit coupling, which lowers free atoms of Tl, Pb, Bi and Po, the cohesive energy is too high.", "A label such as F1 counts that element's sites, in the structure's order.", "The formation energy is relative to hcp Tl, fcc Ag, solid Hg and F₂ molecules.", "Our list of phases has no other structure of this formula, so none was compared.", "r²SCAN puts Cu's and Ag's filled d levels too high, so such a compound's gap is typically 1 to 2 eV too narrow, and can close."], "caution": "Some of these results are doubtful; see the notes after them.", "structure": {"cell": {"a": 3.973, "b": 5.506, "c": 7.795}, "sites": [["Tl", "1a", 0, 0, 0], ["Ag", "1c", 0, 0, 0.5], ["Hg", "2t", 0.5, 0.5, 0.2591], ["F", "2o", 0.5, 0.2362, 0], ["F", "2p", 0.5, 0.2543, 0.5], ["F", "4u", 0, 0.2502, 0.2229]], "relaxed_in": "r²SCAN", "before_relaxation": {"source": "a calculated one from the Alexandria database", "space_group": "Pmmm", "cell": {"a": 4.011, "b": 5.605, "c": 7.999}, "sites": [["Tl", "1a", 0, 0, 0], ["Ag", "1c", 0, 0, 0.5], ["Hg", "2t", 0.5, 0.5, 0.2588], ["F", "2o", 0.5, 0.2359, 0], ["F", "2p", 0.5, 0.2521, 0.5], ["F", "4u", 0, 0.2497, 0.2236]]}}, "values": {"formation_energy_eV_per_atom": -1.662, "energy_above_hull_meV_per_atom": 18, "cohesive_energy_eV_per_atom": 2.74, "band_gap_eV": 0.0, "states_at_fermi_level_per_eV_per_atom": 0.17, "unenhanced_sommerfeld_coefficient_mJ_per_K2_per_mol_of_atoms": 0.39, "density_g_per_cm3": 8.43, "volume_Å3_per_atom": 14.21, "magnetic_order": "none", "formation_energy_with_spin_orbit_eV_per_atom": -1.639, "band_gap_with_spin_orbit_eV": 0.0, "states_at_fermi_level_with_spin_orbit_per_eV_per_atom": 0.19, "dimensions_of_bonding": 3, "is_polar": false, "nearest_neighbours_Å": {"Tl–F": 2.22, "Hg–F": 2.31, "Ag–F": 2.43}, "neighbours": {"Tl": "8 F (4 at 2.22 and 4 at 2.37 Å) [TlF₈ cube]", "Ag": "8 F (4 at 2.43 and 4 at 2.56 Å) [AgF₈ cube]", "Hg": "8 F (2 at 2.31, 4 at 2.43 and 2 at 2.49 Å) [HgF₈ cube]", "F1": "2 Tl at 2.37 Å and 2 Hg at 2.49 Å", "F2": "2 Hg at 2.31 Å and 2 Ag at 2.43 Å", "F3": "1 Tl at 2.22 Å, 2 Hg at 2.43 Å and 1 Ag at 2.56 Å"}, "shortest_distances_of_other_pairs_Å": {"Hg–Hg": 3.76, "Ag–Hg": 3.88, "Tl–Ag": 3.9, "Tl–Hg": 3.95, "Tl–Tl": 3.97, "Ag–Ag": 3.97}, "lowest_mixture_of_other_formulas": [{"formula": "HgF2", "space_group": "Fm-3m", "share_of_atoms": 0.5, "formation_energy_eV_per_atom": -1.614, "structure_is_from": "the Materials Project"}, {"formula": "TlAg2F5", "space_group": "Pnma", "share_of_atoms": 0.333, "formation_energy_eV_per_atom": -1.617, "structure_is_from": "Alexandria"}, {"formula": "TlF3", "space_group": "Pnma", "share_of_atoms": 0.167, "formation_energy_eV_per_atom": -2.006, "structure_is_from": "the Materials Project"}], "energy_above_that_mixture_meV_per_atom": 18}, "notes_on_the_results": {"notes": ["The states at the Fermi level are averaged over about 0.1 eV. Its bands overlap so little that this average may be what gives it most of them, so they and the Sommerfeld coefficient are only rough.", "Through its 8 F, Tl shares edges with 2 Tl, 2 Ag and 8 Hg. Through its 8 F, Ag shares edges with 2 Tl, 2 Ag and 8 Hg. Through its 8 F, Hg shares edges with 4 Tl, 4 Ag and 4 Hg.", "No lower state came from starting with parallel or opposed spins.", "It has no gap, as the valence and conduction bands overlap, by at least 0.10 eV.", "With spin–orbit coupling it has no gap, as the valence and conduction bands overlap by at least 0.09 eV. Without it there is none, as they overlap by at least 0.10 eV. The two overlaps come from different k-points, so a change in them needn't all be the coupling's."]}, "run_times": {"relaxation_and_ground_state": ["The learned potential PET-MAD, first guess at the structure, which DFT may not use (12 atoms): 12 s on 4 vCPUs (AMD EPYC).", "Our DFT code, r²SCAN single point, 7 runs (12 atoms): from 5 s (126 k-points, light settings) to 17 s (108 k-points, spin-polarised, light settings) on 4 vCPUs, summing to 61 s.", "Our DFT code, r²SCAN single point, 4 runs (24 atoms, spin-polarised, light settings): from 4 s (63 k-points) to 12 s (60 k-points) on 16 vCPUs, summing to 30 s.", "Our DFT code, r²SCAN relaxation, 2 runs (12 atoms): 8 s (540 k-points, 5 steps) and 14 s (210 k-points, 7 steps) on 16 vCPUs.", "Our DFT code, r²SCAN single point with band energies, 2 runs (12 atoms, 280 k-points): 11 s (bands at 697 k-points) and 13 s (bands at 240 k-points) on 16 vCPUs.", "Our DFT code, r²SCAN single point with band energies, 2 runs (12 atoms, 280 k-points): 13 s (bands at 22 k-points) and 24 s (bands at 25 k-points) on 4 vCPUs.", "Our DFT code, r²SCAN single point with density of states (12 atoms, 108 k-points, 864-point k-mesh for the density of states): 6 s on 16 vCPUs (AMD EPYC).", "Our DFT code, r²SCAN+SOC single point with density of states (12 atoms, 108 k-points, 864-point k-mesh for the density of states): 2.1 min on 16 vCPUs (Intel Xeon).", "Our DFT code, r²SCAN+SOC single point with band energies (12 atoms, 108 k-points, bands at 15 k-points): 17 s on 16 vCPUs (Intel Xeon).", "Together these used 68 vCPU-minutes."]}}